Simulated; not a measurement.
{"formula": "Nb4AlC3", "space_group": "P6_3/mmc", "property": "the elastic constants, and the bulk, shear and Young's moduli", "method": {"name": "small strains, starting from the crystal as relaxed in MS2", "program": "VASP 6.6.1", "run_in": "MS2", "as_run": ["VASP strained the relaxed crystal, in MS2."], "in_general": "The cell is strained slightly along each independent direction, its atoms are relaxed, and the elastic constants are read from the stresses, in the ground state's own method and magnetic order. The moduli are Hill's means for a dense polycrystal at 0 K. They say how a perfect crystal gives at first, and nothing of when it yields or breaks. Our DFT code, VASP or ABINIT gives the forces and stresses, and our own scripts fit the constants to them. Outside our DFT code they also relax the atoms, and they correct VASP's stress for its cutoff."}, "notes": ["VASP strained the relaxed crystal, in MS2."], "caution": "Some of these results are doubtful; see the notes after them.", "structure": {"cell": {"a": 3.133, "c": 24.208}, "sites": [["Nb", "4e", 0, 0, 0.1569], ["Nb", "4f", "1/3", "2/3", 0.0551], ["Al", "2c", "1/3", "2/3", 0.25], ["C", "2a", 0, 0, 0], ["C", "4f", "1/3", "2/3", 0.6081]], "relaxed_in": "MS2", "starting_structure": "a calculated one from the Materials Project"}, "values": {"bulk_modulus_in_GPa": 228, "shear_modulus_in_GPa": 156, "Young's_modulus_in_GPa": 381}, "notes_on_the_results": {"notes": ["Elastic constants in GPa (atoms relaxed under strains of about 2%, x along a and y in the plane of a and b): C₁₁ = 446, C₁₂ = 130, C₁₃ = 136, C₃₃ = 362, C₄₄ = 172.", "A polycrystal, by Hill's mean: bulk modulus 228 GPa, shear modulus 156 GPa, Young's modulus 381 GPa, Poisson's ratio 0.22.", "A strain moves atoms by up to 0.07 Å, so a constant may depend on the strain's size."]}, "run_times": {"this_calculation": ["The learned potential PET-OMat, finite-difference Hessian to precondition DFT's relaxation, 5 runs (16 atoms): 8 to 12 s each on 4 vCPUs (AMD EPYC), summing to 51 s.", "VASP, MS2 relaxation in a fixed cell for the elastic constants, 3 runs (16 atoms, 972 k-points): from 10 min (3 steps) to 22 min (4 steps) on 16 vCPUs (Intel Xeon), summing to 51 min.", "VASP, MS2 relaxation in a fixed cell for the elastic constants, 2 runs (16 atoms, 972 k-points, 4 steps): 51 to 65 min each on 32 vCPUs (AMD EPYC).", "VASP, MS2 single point for the elastic constants (16 atoms, 972 k-points): 5.5 min on 16 vCPUs (Intel Xeon).", "Together these used 77 vCPU-hours."]}}